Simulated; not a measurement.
{"formula": "CrFeAl4", "space_group": "P4/mmm", "property": "magnetocrystalline anisotropy and orbital moments", "method": {"name": "r²SCAN with spin–orbit coupling, in the projected form, by second variation, summed by tetrahedra, without the spins' canting", "program": "dft", "known_error": "On 20 ferromagnetic metals in our tests, given their measured structures and orders, it had the measured easy direction for 16 and the anisotropy constant within a factor of two for 10, but another order can reverse its sign. r²SCAN has no unique form for spins that can tilt. On 60 random magnets with small cells, in the DFT code but with smearing, older PAW data and coarser k-meshes, the spin–orbit part in its multicollinear form, which we trust less, differed from the projected form's by a median of 21%, and had the other sign for 6."}, "notes": ["In the calculated order, spins are opposed in all of the Fe–Fe pairs at 3.02 Å and in none of the Cr–Cr pairs at 4.27 Å. The real crystal's pattern can be another.", "The anisotropy is for 0 K, and includes the dipolar energy. We haven't tested the orbital moments against measurements.", "An element's sites are numbered as they come in the structure.", "The remaining notes are on the crystal's structure and ground state.", "r²SCAN puts the magnetic metals Cr, Fe and Co too low in energy beside many of their compounds, so one that has been made can seem unstable, most of all where that element is among its competing phases.", "r²SCAN can give a metal moments that are too large, or that the real one lacks, and can choose the wrong order."], "values": {"anisotropy_constant_MJ_per_m3": 0.2, "anisotropy_energy_meV_per_magnetic_atom": 0.05, "easy_axis": "c", "direction_is_clear_of_the_k_point_error": true, "orbital_moments_μB": {"spins along c": {"Cr": 0.003, "Fe": 0.026}, "spins along a": {"Cr": 0.005, "Fe": 0.025}}}, "structure": {"cell": {"a": 3.021, "c": 8.771}, "sites": [["Cr", "1a", 0, 0, 0], ["Fe", "1d", 0.5, 0.5, 0.5], ["Al", "2g", 0, 0, 0.3523], ["Al", "2h", 0.5, 0.5, 0.165]], "relaxed_in": "r²SCAN", "starting_structure": "a calculated one from the Open Quantum Materials Database"}, "ground_state": {"method": "r²SCAN", "program": "dft", "energy_above_hull_meV_per_atom": 45, "magnetic_order": "antiferromagnetic", "kind_of_order_is_decided_in_this_method": false}, "notes_on_the_results": {"notes": ["Spin–orbit coupling is added to the collinear state by second variation. In r²SCAN the spin moments within atomic spheres are Cr ±2.07, Fe ±1.03, Al2 0.00 μB. The magnetic atoms are taken to be those of Cr and Fe.", "The easy axis is c. Spins at right angles to it, along a, cost 0.050 meV per magnetic atom more, so K = 0.201 MJ/m³, to within about 0.003 from the k-points and how they are summed.", "In meV per magnetic atom, the energy along a less that along c is made of +0.080 from spin–orbit coupling in second variation with smearing, +0.000 from removing the smearing and −0.030 from the dipolar fields between the atoms (without a sample's shape). Half the change in each element's spin–orbit energy is Cr +0.067, Fe +0.013, Al +0.000. That splits what two elements cause together equally between them, and would add up to the first part if second order were exact.", "Orbital moments are means over a site's atoms, projected on orthogonalised (Löwdin) atomic orbitals, in second variation, and positive where parallel to the atom's spin.", "The dipolar part is summed over the spin density of the run without spin–orbit coupling. It leaves out each atom's field on itself, taking an atom to be all the points that lie nearest to it.", "In its projected form, r²SCAN sees the spin density only along the direction that is being tested, so a tilt of the spins away from that direction has no exchange field. Symmetry lets the spins cant when they lie along some of these directions. The projected form leaves out the energy of that canting, which can exceed the whole anisotropy, and reverse its sign.", "The finest k-mesh has 1,152 points. The directions' energies are summed on it by tetrahedra, which have no smearing but converge more slowly with the k-mesh. The density, the spin and orbital moments and the elements' shares have a Gaussian smearing of 0.1 eV. The PAW data and the cutoff, of 561 eV, are the defaults of the DFT code."]}, "run_times": {"this_property": ["r²SCAN single point (24 atoms, 144 k-points, spin-polarised): 50 s on 4 vCPUs (Intel Xeon).", "NumPy and SciPy, dipolar sum over the spin density: 23 s on 4 vCPUs (Intel Xeon).", "r²SCAN single point with force-theorem magnetic anisotropy, continued from the converged state (24 atoms, 144 k-points, 1,152-point k-mesh for the non-self-consistent bands, spin-polarised): 11 min on 4 vCPUs (Intel Xeon).", "Together these used 47 vCPU-minutes."]}}